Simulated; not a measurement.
{"material": "amorphous SrO on GaN", "family": "amorphous insulators on GaN and silicon carbide", "design": {"channel": "GaN", "host": "Sr", "guest": null, "share": 0.2, "nitrogen": 0}, "what": "one cell of amorphous SrO", "formula": "Sr50O50", "method": "Quenched from the melt with the learned potential PET-MAD, which also gave the vibrations, and relaxed with its cell in r²SCAN (our DFT code). The gap with vibrations is from one snapshot, so its difference from the gap at rest is noisy. A gap is at Γ. It passes over one filled level for every 20 anions, and up to as many empty ones that are spread over fewer than ten atoms. Our DFT code is version 0.2.0, and VASP is version 6.6.1, in our patched build r10. PET-MAD gives forces in two ways, as the gradient of its energy and by a quicker direct prediction, which needn't agree with it. This cell was quenched with the gradient, and the glasses in the method's own check against measurements with the direct forces. The optical permittivity is from r²SCAN in VASP.", "check_against_measurements": {"summary": "Barriers for holes were compared with 18 photoemission values from three groups, mostly of simple oxides on GaN. A change of insulator within one group's values was 0.63 eV off, against 1.03 eV for predicting no change, but among the metal oxides alone it was hardly better than predicting no change. Barriers for electrons failed the same check (1.6 eV off, no better than no change), and oxynitrides, the interface's own dipole and the other properties are unchecked.", "properties": {"barrier for holes": {"bar": "missed, with an error in a change of 0.63 eV, where 0.5 was allowed and predicting no change gives 1.03", "least_change_taken_as_resolved": "0.65 eV"}}, "failed": {"barrier for electrons": "an error in a change of 1.63 eV, against a bar of 0.50 and 1.60 for predicting no change"}}, "known_limit": "Against 12 measured cases on GaN and SiC, ten of this method's conduction edges were within about 0.8 eV, as often high as low. MgO's was about 3 eV too low, and that of an oxide of Al and Ti 1.5 eV too high. So a change in the barrier for electrons between insulators was no better than predicting none.", "caveats": ["By our own rule, a cell is partly crystallised if its cations' strongest Bragg peak is over half a perfect crystal's. Glassy ones have 0.15 to 0.4 of it, and some lie between.", "The hybrid's gaps of these glasses can miss those of real films by about 2 eV either way. Silica's is 9.9 eV against a measured 8.9 (Afanas'ev and Stesmans, 2000), and MgO's barriers on GaN are 2.3 eV for holes and 0.1 for electrons, against a measured 1.2 and 2.8 (Supardan and colleagues, 2019)."], "quench_ps": 13.8, "partly_crystallised": false, "density_g_cm3": 4.224, "optical_permittivity_zz": 3.389, "gap_ev": {"r2scan": 2.293, "hse06": 3.182, "dielectric_dependent_pbe0": 4.262, "dielectric_dependent_pbe0_with_vibrations": 4.104}, "cations": {"Sr": {"anions_around": 4.96, "median_bond_angstrom": 2.496}}, "largest_force_left_ev_angstrom": 0.021, "structure_from_learned_potential": {"lattice_angstrom": [[12.666, 0.0, 0.0], [0.0, 12.666, 0.0], [0.0, 0.0, 12.666]], "sites_fractional": [["Sr", 0.2885, 0.0428, 0.153], ["Sr", 0.4503, 0.1919, 0.3895], ["Sr", 0.6741, 0.0651, 0.0211], ["Sr", 0.5312, 0.6495, 0.6665], ["Sr", 0.3289, 0.8508, 0.9539], ["Sr", 0.9668, 0.2375, 0.7371], ["O", 0.4996, 0.9608, 0.0118], ["Sr", 0.8467, 0.0065, 0.8141], ["O", 0.9234, 0.6155, 0.845], ["O", 0.2953, 0.2452, 0.8132], ["O", 0.0847, 0.3469, 0.0474], ["O", 0.1844, 0.5594, 0.1074], ["O", 0.4417, 0.0066, 0.7573], ["Sr", 0.1653, 0.2194, 0.4893], ["Sr", 0.3786, 0.1604, 0.6552], ["O", 0.2947, 0.8138, 0.4688], ["O", 0.0035, 0.1101, 0.8856], ["O", 0.2823, 0.1177, 0.3318], ["Sr", 0.4676, 0.7525, 0.4122], ["O", 0.0522, 0.6123, 0.3526], ["Sr", 0.7773, 0.5051, 0.7429], ["O", 0.5466, 0.8323, 0.5938], ["Sr", 0.2398, 0.2835, 0.2317], ["O", 0.0764, 0.3464, 0.6197], ["Sr", 0.064, 0.9674, 0.0256], ["O", 0.406, 0.3595, 0.2885], ["Sr", 0.6989, 0.016, 0.2954], ["Sr", 0.2259, 0.6403, 0.4782], ["O", 0.5977, 0.6215, 0.4816], ["O", 0.2392, 0.0153, 0.9547], ["O", 0.8847, 0.8196, 0.4048], ["Sr", 0.7832, 0.703, 0.9537], ["O", 0.6479, 0.6435, 0.0768], ["Sr", 0.7672, 0.5604, 0.1949], ["O", 0.3516, 0.5634, 0.616], ["Sr", 0.6567, 0.4301, 0.004], ["Sr", 0.9102, 0.9926, 0.5295], ["Sr", 0.4692, 0.5275, 0.2002], ["O", 0.8768, 0.5382, 0.5765], ["O", 0.6272, 0.2462, 0.9802], ["Sr", 0.0038, 0.7635, 0.7544], ["Sr", 0.4186, 0.1193, 0.9131], ["O", 0.3283, 0.3065, 0.5351], ["O", 0.0397, 0.0785, 0.4337], ["Sr", 0.9943, 0.1548, 0.2741], ["Sr", 0.9561, 0.4709, 0.9701], ["Sr", 0.7222, 0.2142, 0.5244], ["Sr", 0.496, 0.6259, 0.9468], ["Sr", 0.3683, 0.8793, 0.645], ["O", 0.1535, 0.8077, 0.8564], ["Sr", 0.0287, 0.5088, 0.7144], ["O", 0.1027, 0.6615, 0.6305], ["O", 0.6026, 0.8477, 0.3048], ["Sr", 0.2629, 0.3918, 0.6933], ["O", 0.6303, 0.4319, 0.195], ["O", 0.8456, 0.4039, 0.108], ["O", 0.8295, 0.121, 0.1588], ["O", 0.4555, 0.4583, 0.0205], ["Sr", 0.9188, 0.2326, 0.0276], ["Sr", 0.5669, 0.8135, 0.1267], ["Sr", 0.7157, 0.4774, 0.4894], ["Sr", 0.6892, 0.2447, 0.7889], ["O", 0.59, 0.1607, 0.257], ["O", 0.363, 0.6062, 0.3463], ["O", 0.6807, 0.3764, 0.6402], ["O", 0.8118, 0.335, 0.4007], ["Sr", 0.6135, 0.0132, 0.6305], ["Sr", 0.2557, 0.6607, 0.7541], ["Sr", 0.1739, 0.1978, 0.9621], ["Sr", 0.263, 0.4336, 0.9894], ["O", 0.5405, 0.1598, 0.5541], ["O", 0.7303, 0.0086, 0.4766], ["O", 0.6635, 0.0604, 0.8225], ["Sr", 0.2599, 0.6952, 0.2086], ["O", 0.8614, 0.3548, 0.8474], ["O", 0.7549, 0.8867, 0.9472], ["O", 0.9251, 0.6396, 0.1028], ["O", 0.1082, 0.1069, 0.1352], ["O", 0.9747, 0.9313, 0.6969], ["Sr", 0.0459, 0.4732, 0.2046], ["Sr", 0.4971, 0.2809, 0.1325], ["Sr", 0.1456, 0.9993, 0.7697], ["Sr", 0.4203, 0.4566, 0.4596], ["O", 0.6473, 0.6114, 0.8275], ["O", 0.1259, 0.8194, 0.1326], ["O", 0.239, 0.038, 0.6064], ["O", 0.4029, 0.7288, 0.0924], ["O", 0.4174, 0.7499, 0.8098], ["O", 0.8249, 0.1438, 0.6689], ["Sr", 0.2017, 0.975, 0.4347], ["Sr", 0.0913, 0.6802, 0.9978], ["O", 0.177, 0.5148, 0.8389], ["Sr", 0.7407, 0.2853, 0.2333], ["Sr", 0.7002, 0.8079, 0.46], ["Sr", 0.5731, 0.8934, 0.8459], ["Sr", 0.964, 0.6835, 0.5007], ["Sr", 0.98, 0.76, 0.2439], ["Sr", 0.9753, 0.4045, 0.4625], ["O", 0.3318, 0.2088, 0.0763], ["O", 0.0829, 0.3235, 0.3317]]}, "structure_after_r2scan": {"lattice_angstrom": [[12.559, -0.331, -0.383], [-0.331, 12.874, -0.004], [-0.383, -0.004, 12.617]], "sites_fractional": [["Sr", 0.2638, 0.0311, 0.1644], ["Sr", 0.4458, 0.2021, 0.4163], ["Sr", 0.6896, 0.0741, 0.0019], ["Sr", 0.5333, 0.6475, 0.6692], ["Sr", 0.3323, 0.8643, 0.9398], ["Sr", 0.9665, 0.2351, 0.7337], ["O", 0.5254, 0.9688, 0.021], ["Sr", 0.8499, 0.0072, 0.8046], ["O", 0.9338, 0.6264, 0.8493], ["O", 0.2875, 0.2202, 0.8106], ["O", 0.1075, 0.3504, 0.0596], ["O", 0.1531, 0.5845, 0.0945], ["O", 0.3962, 0.9856, 0.7943], ["Sr", 0.1697, 0.2139, 0.4938], ["Sr", 0.3854, 0.1443, 0.6718], ["O", 0.2883, 0.8079, 0.4627], ["O", 0.9904, 0.1219, 0.8958], ["O", 0.2807, 0.1179, 0.3401], ["Sr", 0.4606, 0.7492, 0.4178], ["O", 0.0378, 0.5989, 0.3553], ["Sr", 0.7755, 0.4941, 0.7394], ["O", 0.5498, 0.8309, 0.5959], ["Sr", 0.2357, 0.2737, 0.2303], ["O", 0.083, 0.3413, 0.6203], ["Sr", 0.041, 0.9815, 0.029], ["O", 0.4098, 0.3619, 0.2975], ["Sr", 0.6725, 0.0256, 0.2823], ["Sr", 0.2198, 0.634, 0.4732], ["O", 0.5898, 0.613, 0.4782], ["O", 0.2189, 0.0118, 0.9692], ["O", 0.8848, 0.8129, 0.4084], ["Sr", 0.7805, 0.7033, 0.9473], ["O", 0.6457, 0.6514, 0.0766], ["Sr", 0.7792, 0.5648, 0.1823], ["O", 0.3519, 0.5678, 0.6116], ["Sr", 0.6228, 0.4251, 0.9885], ["Sr", 0.9146, 0.9852, 0.5247], ["Sr", 0.4809, 0.5272, 0.2108], ["O", 0.8744, 0.5311, 0.5783], ["O", 0.5986, 0.239, 0.9748], ["Sr", 0.0097, 0.7631, 0.7406], ["Sr", 0.4245, 0.1227, 0.9367], ["O", 0.3417, 0.2983, 0.5486], ["O", 0.0427, 0.071, 0.4325], ["Sr", 0.9843, 0.1553, 0.282], ["Sr", 0.9739, 0.4825, 0.9708], ["Sr", 0.7219, 0.2104, 0.4954], ["Sr", 0.492, 0.6282, 0.9485], ["Sr", 0.3669, 0.8709, 0.6427], ["O", 0.1667, 0.8003, 0.8432], ["Sr", 0.0268, 0.4986, 0.7176], ["O", 0.1035, 0.6536, 0.6261], ["O", 0.5833, 0.8487, 0.3051], ["Sr", 0.269, 0.3786, 0.703], ["O", 0.6376, 0.432, 0.1852], ["O", 0.8755, 0.4147, 0.1164], ["O", 0.8184, 0.1306, 0.1558], ["O", 0.4448, 0.4641, 0.0308], ["Sr", 0.9411, 0.24, 0.0366], ["Sr", 0.567, 0.8135, 0.1249], ["Sr", 0.715, 0.4735, 0.4749], ["Sr", 0.667, 0.2309, 0.7467], ["O", 0.605, 0.1886, 0.3077], ["O", 0.3527, 0.6038, 0.3373], ["O", 0.6792, 0.3707, 0.6186], ["O", 0.8229, 0.3399, 0.3969], ["Sr", 0.6393, 0.004, 0.6147], ["Sr", 0.258, 0.6527, 0.7545], ["Sr", 0.1821, 0.199, 0.9651], ["Sr", 0.2529, 0.4626, 0.0029], ["O", 0.5517, 0.1525, 0.5825], ["O", 0.7339, 0.0037, 0.4564], ["O", 0.6611, 0.0563, 0.8066], ["Sr", 0.2639, 0.7063, 0.1994], ["O", 0.8936, 0.3711, 0.8316], ["O", 0.7637, 0.886, 0.9282], ["O", 0.9126, 0.6751, 0.0983], ["O", 0.092, 0.121, 0.1383], ["O", 0.9821, 0.9361, 0.7009], ["Sr", 0.0536, 0.4681, 0.2121], ["Sr", 0.5004, 0.2765, 0.1599], ["Sr", 0.169, 0.001, 0.772], ["Sr", 0.4178, 0.4631, 0.4666], ["O", 0.6399, 0.576, 0.8349], ["O", 0.1285, 0.8456, 0.1518], ["O", 0.2498, 0.0281, 0.5997], ["O", 0.3964, 0.7328, 0.0768], ["O", 0.4299, 0.7454, 0.8045], ["O", 0.8162, 0.1378, 0.6552], ["Sr", 0.1991, 0.9693, 0.4298], ["Sr", 0.0736, 0.7174, 0.0003], ["O", 0.1887, 0.4977, 0.8294], ["Sr", 0.7545, 0.2969, 0.2255], ["Sr", 0.7, 0.806, 0.4478], ["Sr", 0.5689, 0.8982, 0.8455], ["Sr", 0.9585, 0.6725, 0.4992], ["Sr", 0.9863, 0.7647, 0.2524], ["Sr", 0.9874, 0.4103, 0.462], ["O", 0.3371, 0.1912, 0.0923], ["O", 0.0878, 0.3184, 0.3374]]}, "run_times": ["r²SCAN and HSE06 on the channel's crystal in our DFT code (4 atoms): 11 s on 16 vCPUs (Intel Xeon).", "melt and quench of the insulator on the channel with PET-MAD, 10 runs (283 atoms): 1,301 to 3,777 s each on 16 vCPUs (AMD EPYC).", "r²SCAN relaxation of the stack in our DFT code, 10 runs (373 atoms): 446 to 1,446 s each on 16 vCPUs (AMD EPYC, Intel Xeon).", "melt, quench and vibrations of the glass with PET-MAD, on its energy's gradient, 6 runs (100 atoms): 2,763 to 3,463 s each on 4 vCPUs (AMD EPYC).", "r²SCAN relaxation of the glass in our DFT code, 6 runs (100 atoms): 162 to 831 s each on 16 vCPUs (AMD EPYC, Intel Xeon).", "levels of the glass in our DFT code, once with HSE06 and twice with dielectric-dependent PBE0, 6 runs (100 atoms): 266 to 469 s each on 16 vCPUs (AMD EPYC, Intel Xeon)."]}